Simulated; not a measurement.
{"formula": "LiEu4(CN2)3I3", "space_group": "P6_3/mmc", "property": "Bader charges", "method": {"name": "r²SCAN, with Bader's analysis of the density", "program": "our DFT code", "known_error": "In our tests on over 100 crystals, our DFT code's and VASP's mean charges of an element differed by 0.01 e in the median, and by about 0.3 e at most, in perchlorates, where our DFT code's match a calculation with all the electrons."}, "notes": ["Sites are numbered by element in the order of the structure's list, and are given only where an element's atoms differ by 0.05 e or more.", "A Bader charge is not an oxidation state: in a salt it's usually smaller, and in an alloy it also counts how the atoms share the space.", "Our own script averages the atoms' charges, and gives any maximum of the density on a bond between two like atoms of a non-metal or metalloid to those atoms.", "The values leave out spin–orbit coupling.", "The remaining notes are on the crystal's structure and ground state.", "r²SCAN can make the volume of a compound of divalent Eu 5% too small.", "r²SCAN puts europium's filled 4f states too high, so the real gap may be much wider than r²SCAN's.", "The ground state's band edges weren't searched for again with spin–orbit coupling, so its gap with that may be too wide. The ground state's two gaps alone don't show whether spin–orbit coupling has inverted the bands.", "With spin–orbit coupling a gap in r²SCAN is usually too narrow, unless the bands are inverted, so it needn't be nearer the real one than the gap without.", "r²SCAN can choose the wrong magnetic order, or give one to a crystal that really has none."], "structure": {"cell": {"a": 10.698, "c": 6.769}, "sites": [["Li", "2a", 0, 0, 0], ["Eu", "2c", "1/3", "2/3", 0.25], ["Eu", "6h", 0.7868, 0.5736, 0.25], ["C", "6g", 0.5, 0, 0], ["N", "12k", 0.4342, 0.8684, 0.5241], ["I", "6h", 0.1309, 0.2618, 0.25]], "relaxed_in": "r²SCAN", "starting_structure": "a measured one from the Crystallography Open Database"}, "values": {"mean_charges_e": {"Li": 0.9, "Eu": 1.57, "C": 1.69, "N": -1.63, "I": -0.82}, "charges_of_unlike_sites_e": {"Eu1": 1.64, "Eu2": 1.55}, "mean_basin_volumes_Å3": {"Li": 4.0, "Eu": 20.0, "C": 6.8, "N": 16.3, "I": 44.5}}, "ground_state": {"method": "r²SCAN", "program": "our DFT code", "energy_above_hull_meV_per_atom": 0, "magnetic_order": "ferromagnetic"}, "run_times": {"this_property": ["Our DFT code, r²SCAN single point with Bader charges (34 atoms, 96 k-points, spin-polarised): 2.4 min on 16 vCPUs (AMD EPYC)."]}}